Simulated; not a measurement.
{"formula": "Rb3LiTl2I6", "space_group": "C2/m", "property": "Bader charges", "method": {"name": "r²SCAN+rVV10, with Bader's analysis of the density", "program": "our DFT code", "known_error": "In our tests on over 100 crystals, our DFT code's and VASP's mean charges of an element differed by 0.01 e in the median, and by about 0.3 e at most, in perchlorates, where our DFT code's match a calculation with all the electrons."}, "notes": ["A Bader charge is not an oxidation state: in a salt it's usually smaller, and in an alloy it also counts how the atoms share the space.", "Our own script averages the atoms' charges, and gives any maximum of the density on a bond between two like atoms of a non-metal or metalloid to those atoms.", "The values leave out spin–orbit coupling.", "The remaining notes are on the crystal's structure and ground state.", "Without spin–orbit coupling, the gap in r²SCAN+rVV10 of a halide of Tl or Pb is typically about 10% too narrow.", "With spin–orbit coupling a gap in r²SCAN+rVV10 is usually too narrow, so it needn't be nearer the real one than the gap without."], "values": {"mean_charges_e": {"Rb": 0.81, "Li": 0.93, "Tl": 0.58, "I": -0.76}, "mean_basin_volumes_Å3": {"Rb": 30.3, "Li": 4.9, "Tl": 34.0, "I": 57.1}}, "structure": {"cell": {"a": 8.598, "b": 14.768, "c": 8.529, "beta": 109.63}, "sites": [["Rb", "2a", 0, 0, 0], ["Rb", "4g", 0, 0.3217, 0], ["Li", "2d", 0, 0.5, 0.5], ["Tl", "4h", 0, 0.1625, 0.5], ["I", "4i", 0.2701, 0, 0.7336], ["I", "8j", 0.2248, 0.3467, 0.7193]], "relaxed_in": "r²SCAN+rVV10", "starting_structure": "a calculated one from the Alexandria database"}, "ground_state": {"method": "r²SCAN+rVV10", "program": "our DFT code", "energy_above_hull_meV_per_atom": 45, "magnetic_order": "none"}, "run_times": {"this_property": ["Our DFT code, r²SCAN+rVV10 single point with Bader charges (12 atoms, 100 k-points): 25 s on 16 vCPUs (Intel Xeon)."]}}